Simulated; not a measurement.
{"formula": "Rb2AgVBr6", "space_group": "C2/m", "property": "magnetic ground state among collinear orders", "method": {"name": "r²SCAN+U+rVV10 (U = 1 eV on V)", "program": "dft", "known_error": "On oxides and halides with a U in our tests, it told rightly whether a magnet has a net moment or is an antiferromagnet in 158 of 184, missed measured ordered moments by 0.3 μB on average, and gave an order to 10 of 11 that really have none. Its competing phases and elements may have used any of our builds. Put on one zero, their energies agreed within 0.13 meV per atom in nine of ten, but about one magnetic run in fifty ended in another state."}, "notes": ["The moments are spins alone, and a site's is that within a sphere whose radius is about 0.4 of its atom's shortest bond.", "In our tests on five chlorides and bromides, the gap in r²SCAN with a U was up to 1.5 eV too narrow.", "With a U, an order of the d orbitals can distort a crystal far more than it really does."], "caution": "Some of these results are doubtful; see the notes after them.", "values": {"magnetic_order": "antiferromagnetic", "kind_of_order_is_decided_in_this_method": false, "net_moment_μB_per_formula_unit": 0.0, "site_moments_μB": {"V": [1.87, -1.87]}, "list_of_orders": [{"order": "the ground state's order (spins opposed in all of the V–V pairs at 6.79 Å and none at 7.26 Å)", "energy_meV_per_magnetic_atom": -0.5}, {"order": "spins opposed in all of the V–V pairs at 6.79 Å and half at 7.26 Å", "energy_meV_per_magnetic_atom": -0.4}, {"order": "spins opposed in all of the V–V pairs at 6.79 Å and all at 7.26 Å", "energy_meV_per_magnetic_atom": -0.1}, {"order": "parallel spins", "energy_meV_per_magnetic_atom": 0}]}, "structure": {"cell": {"a": 12.519, "b": 7.359, "c": 6.788, "beta": 99.75}, "sites": [["Rb", "4i", 0.3316, 0, 0.2529], ["Ag", "2a", 0, 0, 0], ["V", "2c", 0, 0, 0.5], ["Br", "4i", 0.1681, 0, 0.783], ["Br", "8j", 0.0869, 0.246, 0.3133]], "relaxed_in": "r²SCAN+U+rVV10 (U = 1 eV on V)", "starting_structure": "a calculated one, made by putting other elements into a structure from the Materials Project or the Crystallography Open Database and relaxing it with the learned potential PET-OMat"}, "ground_state": {"method": "r²SCAN+U+rVV10", "program": "dft", "energy_above_hull_meV_per_atom": 12}, "notes_on_the_results": {"notes": ["By their coarse meshes of k-points, the list's energies can be several meV off.", "The lowest orders that were compared lie within 1 meV per magnetic atom of each other, so in this method the crystal would order only below about 10 K, if at all, unless other pairs of spins couple more strongly.", "The crystal's relaxation began in space group P-3m1 with 10 atoms in the primitive cell, and didn't keep that symmetry.", "The magnetic order is undecided, since the lowest states are too close to rank with confidence. One of them has a net moment of 2.0 μB per formula unit, and the values are for another. Spins are opposed in all of the V–V pairs at 6.79 Å and in none at 7.26 Å. The spins form alternating (001) layers, 6.7 Å apart. With its spins parallel, the net moment is 2.00 μB per formula unit, which counts the spin outside the spheres too.", "This is the lowest state found from 11 collinear starts. The list's distances and energies, per V, are from rougher runs with fewer k-points, on the structure relaxed from parallel spins. With the full k-points, and relaxed only where that promised a gain, this state lies 0.5 meV per V below parallel spins. Relaxing this order promised next to no gain, so its structure is the one to which the parallel start relaxed. In the rougher runs, an opposed order at −0.4 meV per V has a gap in r²SCAN+U+rVV10 that is 0.10 eV wider than parallel spins'. The list leaves out further states, from 0.0 up.", "The electrons with a U may settle in several states, and this is the lowest that a search found in this cell. The orbitals with a U have less symmetry than the starting structure, and the atoms were free to follow. A run that starts from free atoms' orbitals, with high parallel spins, ends instead in a metal. That lies 31 meV per atom above the lowest state that a search of the orbitals finds, with both on a starting guess that a learned potential had relaxed and DFT hadn't."]}}